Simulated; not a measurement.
{"formula": "Cu4Si", "space_group": "I4/m", "property": "band gap", "method": {"name": "HSE06, without phonons or spin–orbit coupling", "program": "dft", "known_error": "In our tests HSE06 closed several narrow gaps, of up to 0.3 eV, and an optical one of 0.75 eV. A zero can also be false where the real crystal has a lower symmetry."}, "values": {"band_gap_eV": 0.0}, "structure": {"cell": {"a": 5.627, "c": 3.651}, "sites": [["Cu", "8h", 0.1989, 0.3924, 0], ["Si", "2a", 0, 0, 0]], "relaxed_in": "r²SCAN", "starting_structure": "a calculated one from the Alexandria database"}, "ground_state": {"method": "r²SCAN", "program": "dft", "energy_above_hull_meV_per_atom": 32, "band_gap_eV": 0.0, "magnetic_order": "none"}, "notes_on_the_results": {"notes": ["The remaining notes are on the crystal's structure and ground state.", "The crystal lies 32 meV per atom above another structure of this formula, one from our own calculations in space group P2_13."]}, "run_times": {"this_property": ["HSE06 single point with band energies (5 atoms, 360 k-points, bands at 4 k-points): 59 s on 16 vCPUs (AMD EPYC)."]}}